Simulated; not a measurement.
{"formula": "Cd(H2PO3)2·H2O", "space_group": "P-1", "property": "one free layer's structure and bands, and the energy to peel it off the crystal", "method": {"name": "r²SCAN+rVV10, with HSE06 for the gap that is marked so", "program": "dft", "known_error": "In our tests its exfoliation energies lay within the wide scatter of measurements for three crystals and 35% under the one measurement for a fourth, the gaps of 11 monolayers were on average a fifth narrower than tunnelling spectra give on a substrate (which itself narrows them), and the ionisation energies of three dichalcogenides were within 0.15 eV of the usual values on a substrate, so that with the narrow gaps their affinities came out 0.4 to 0.6 eV too large, while wide-gap BN's ionisation energy was 1.5 eV too small. Those tests were all without HSE06."}, "notes": ["Energies are for each Å² that the layer has in the crystal.", "The layers touch through hydrogen atoms and may be held by hydrogen bonds, which hold none of the crystals in our tests.", "Here k is in the reciprocal vectors of the layer's cell.", "The layer's values leave out spin–orbit coupling.", "The shortest contact between the crystal's layers is H–O.", "The layer was relaxed with about 14 Å of vacuum between its images, keeping its symmetry, and wasn't tested for distortions or unstable vibrations. Its cell is converged to about 0.3% by its stress, with any steps made between relaxations in fixed cells.", "The space group and the ground state are the bulk crystal's, as are the sizes of the errors in the later notes, though their warnings about the method hold for the layer too.", "The remaining notes are on the crystal's structure and ground state.", "The gap in r²SCAN+rVV10 is typically 20 to 30% too narrow, by our tests."], "caution": "Some of these results are doubtful; see the notes after them.", "structure": {"free_layer": {"layer_group_in_its_standard_setting": "p-1", "cell": {"a": 6.764, "b": 7.011, "gamma": 95.79}, "columns": ["element", "x", "y", "height_Å"], "atoms": [["Cd", 0.629, 0.7961, -0.345], ["Cd", 0.371, 0.2039, 0.345], ["H", 0.5727, 0.37, -3.511], ["H", 0.3789, 0.701, -3.073], ["H", 0.6591, 0.9886, -2.897], ["H", 0.4522, 0.0286, -2.368], ["H", 0.0661, 0.2363, -1.921], ["H", 0.1601, 0.5695, -0.071], ["H", 0.8399, 0.4305, 0.071], ["H", 0.9339, 0.7637, 1.921], ["H", 0.5478, 0.9714, 2.368], ["H", 0.3409, 0.0114, 2.897], ["H", 0.6211, 0.299, 3.073], ["H", 0.4273, 0.63, 3.511], ["P", 0.453, 0.425, -2.462], ["P", 0.878, 0.2418, -0.164], ["P", 0.122, 0.7582, 0.164], ["P", 0.547, 0.575, 2.462], ["O", 0.3152, 0.5691, -3.108], ["O", 0.5351, 0.9251, -2.571], ["O", 0.3237, 0.2462, -2.009], ["O", 0.9226, 0.2292, -1.715], ["O", 0.5823, 0.5188, -1.385], ["O", 0.9502, 0.8041, -0.682], ["O", 0.3185, 0.8798, -0.075], ["O", 0.6815, 0.1202, 0.075], ["O", 0.0498, 0.1959, 0.682], ["O", 0.4177, 0.4812, 1.385], ["O", 0.0774, 0.7708, 1.715], ["O", 0.6763, 0.7538, 2.009], ["O", 0.4649, 0.0749, 2.571], ["O", 0.6848, 0.4309, 3.108]], "relaxed_in": "r²SCAN+rVV10"}, "bulk_crystal": {"cell": {"a": 6.739, "b": 7.369, "c": 7.902, "alpha": 113.59, "beta": 111, "gamma": 94.9}, "sites": [["Cd", "2i", 0.0706, 0.2651, 0.3712], ["H", "2i", 0.1368, 0.8435, 0.0646], ["H", "2i", 0.1357, 0.4377, 0.9404], ["H", "2i", 0.31, 0.7698, 0.9758], ["H", "2i", 0.3714, 0.9501, 0.5994], ["H", "2i", 0.3944, 0.2551, 0.1264], ["H", "2i", 0.4841, 0.3104, 0.6987], ["P", "2i", 0.188, 0.2582, 0.8401], ["P", "2i", 0.3888, 0.7477, 0.5311], ["O", "2i", -0.0018, 0.0799, 0.7678], ["O", "2i", 0.1577, 0.7758, 0.9397], ["O", "2i", 0.1908, 0.6217, 0.5213], ["O", "2i", 0.2508, 0.2716, 0.6788], ["O", "2i", 0.3686, 0.6744, 0.3094], ["O", "2i", 0.3888, 0.2529, 0.3262], ["O", "2i", 0.4083, 0.2571, 0.0043]], "relaxed_in": "r²SCAN+rVV10", "starting_structure": "a measured one from the Crystallography Open Database"}}, "values": {"exfoliation_energy_meV_per_Å2": 33.3, "exfoliation_energy_meV_per_atom": 51, "exfoliation_energy_without_relaxing_the_layer_meV_per_Å2": 74.1, "layer_band_gap_eV": 5.46, "layer_gap_is_direct": false, "layer_least_direct_gap_eV": 5.66, "layer_valence_top_at": "k = (0.5, 0)", "layer_conduction_bottom_at": "Γ", "layer_band_gap_hse06_eV": 6.52, "layer_ionisation_energy_eV": 6.77, "layer_electron_affinity_eV": 1.31, "layer_magnetic_order": "none", "layer_thickness_between_outermost_nuclei_Å": 7.02, "layer_strain_when_freed_percent": {"least": -5.0, "greatest": 0.4}, "layer_spacing_in_the_crystal_Å": 6.54, "shortest_contact_between_layers_Å": 1.6}, "ground_state": {"method": "r²SCAN+rVV10", "program": "dft", "energy_above_hull_meV_per_atom": 9, "magnetic_order": "none"}, "notes_on_the_results": {"notes": ["The layer changes its shape when it's freed, with atoms moving by up to 2.0 Å.", "Where the edges lie is less sure than the gap, since other valleys may come close.", "In HSE06, by the DFT code, at the same positions and without spin–orbit coupling, the layer's gap is 6.52 eV, indirect by 0.23 eV. The crystal's gap in HSE06 is 6.98 eV.", "The lowest empty level lies so near the vacuum's that it may be a diffuse state, which spreads out from the layer's faces. Its depth, and so the gap and the affinity, can depend much on the functional."]}, "run_times": {"this_property": ["r²SCAN+rVV10 single point, 17 runs (32 atoms): from 8 s (60 k-points) to 12 s (16 k-points, cell with vacuum) on 16 vCPUs (AMD EPYC), summing to 2.8 min.", "r²SCAN+rVV10 relaxation in a fixed cell, 11 runs (32 atoms): from 15 s (12 k-points, cell with vacuum, 5 steps) to 1.8 min (12 k-points, cell with vacuum, 42 steps) on 16 vCPUs, summing to 5.8 min.", "r²SCAN+rVV10 single point with band energies, 3 runs (32 atoms, 16 k-points, cell with vacuum): from 17 s (bands at 15 k-points) to 41 s (bands at 74 k-points) on 16 vCPUs (AMD EPYC), summing to 93 s.", "HSE06 single point with band energies (32 atoms, 9 k-points, bands at 5 k-points, cell with vacuum): 39 s on 32 vCPUs (AMD EPYC).", "HSE06 single point with band energies (32 atoms, 3×3×3 k-mesh, bands at 3 k-points): 33 s on 16 vCPUs (AMD EPYC).", "Together these used 3.2 vCPU-hours."]}}